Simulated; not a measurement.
{"formula": "Sr2BiTaO6", "space_group": "P4mm", "property": "relaxed structure and formation energy", "method": {"name": "r²SCAN", "program": "dft", "known_error": "On oxides and halides in our tests, it missed measured formation enthalpies by 0.07 eV per atom and volumes by 1% on average. Its competing phases and elements may have used any of our builds. Put on one zero, their energies agreed within 0.13 meV per atom in nine of ten, but about one magnetic run in fifty ended in another state."}, "notes": ["A learned potential took the relaxation's first steps, and DFT finished it. No distortion of lower symmetry was looked for, except any that an order of spins or orbitals brings, so the crystal may be unstable against one.", "The values with spin–orbit coupling rest on a further run, with no atom moved. All the others leave it out. In our tests on four compounds of Pb, formation energies lay 0.12 eV per atom below measured enthalpies on average without the coupling, and 0.03 below with it.", "The hull is built from a list of measured and predicted phases of these elements, in the same method. Most of those were relaxed by a learned potential and then loosely by DFT, which in a few left the potential's cell as it was.", "In our tests the cohesive energies of 22 transition metals missed by 0.4 eV per atom on average, and a compound carries its elements' errors in proportion.", "Without spin–orbit coupling, which lowers free atoms of Tl, Pb, Bi and Po, the cohesive energy is too high.", "A label such as O1 counts that element's sites, in the structure's order.", "The formation energy is relative to fcc Sr (ferromagnetic in r²SCAN, unlike the real metal; the moments lower that metal by about 8 meV per Sr atom), rhombohedral Bi, bcc Ta and O₂ molecules.", "Our list of phases has no other structure of this formula, so none was compared.", "With spin–orbit coupling a gap in r²SCAN is usually too narrow, so it needn't be nearer the real one than the gap without."], "structure": {"cell": {"a": 5.854, "c": 4.704}, "sites": [["Sr", "2c", 0.5, 0, 0], ["Bi", "1a", 0, 0, 0.4229], ["Ta", "1b", 0.5, 0.5, 0.4256], ["O", "1a", 0, 0, 0.8958], ["O", "1b", 0.5, 0.5, 0.8178], ["O", "4d", 0.2728, 0.2728, 0.3161]], "relaxed_in": "r²SCAN", "before_relaxation": {"source": "a calculated one from the Alexandria database", "space_group": "P4mm", "cell": {"a": 5.874, "c": 4.912}, "sites": [["Sr", "2c", 0.5, 0, 0], ["Bi", "1a", 0, 0, 0.4212], ["Ta", "1b", 0.5, 0.5, 0.414], ["O", "1a", 0, 0, 0.8657], ["O", "1b", 0.5, 0.5, 0.792], ["O", "4d", 0.2726, 0.2726, 0.2997]]}}, "values": {"formation_energy_eV_per_atom": -2.672, "energy_above_hull_meV_per_atom": 129, "cohesive_energy_eV_per_atom": 5.76, "band_gap_eV": 2.47, "gap_is_direct": false, "least_direct_gap_eV": 2.8, "density_g_per_cm3": 6.81, "volume_Å3_per_atom": 16.12, "magnetic_order": "none", "formation_energy_with_spin_orbit_eV_per_atom": -2.621, "band_gap_with_spin_orbit_eV": 1.69, "least_direct_gap_with_spin_orbit_eV": 1.8, "dimensions_of_bonding": 3, "is_polar": true, "nearest_neighbours_Å": {"Ta–O": 1.85, "Bi–O": 2.22, "Sr–O": 2.56}, "neighbours": {"Sr": "8 O (4 at 2.56, 2 at 2.97 and 2 at 3.05 Å)", "Bi": "6 O (1 at 2.22, 4 at 2.31 and 1 at 2.48 Å) [BiO₆ octahedron, uneven bonds, angles 77 to 103°]", "Ta": "5 O (1 at 1.85 and 4 at 1.95 Å) [TaO₅ square pyramid]", "O1": "2 Bi at 2.22 and 2.48 Å (180° apart) and 4 Sr at 2.97 Å", "O2": "1 Ta at 1.85 Å and 4 Sr at 3.05 Å", "O3": "1 Ta at 1.95 Å, 1 Bi at 2.31 Å and 2 Sr at 2.56 Å"}, "shortest_distances_of_other_pairs_Å": {"Sr–Bi": 3.54, "Sr–Ta": 3.55}, "lowest_mixture_of_other_formulas": [{"formula": "Sr5Ta4O15", "space_group": "P-3c1", "share_of_atoms": 0.6, "formation_energy_eV_per_atom": -3.329, "structure_is_from": "the Materials Project"}, {"formula": "Sr2Bi2O5", "space_group": "Pnma", "share_of_atoms": 0.225, "formation_energy_eV_per_atom": -2.13, "structure_is_from": "the Materials Project"}, {"formula": "SrBi2O4", "space_group": "C2/m", "share_of_atoms": 0.175, "formation_energy_eV_per_atom": -1.855, "structure_is_from": "the Materials Project"}], "energy_above_that_mixture_meV_per_atom": 129}, "notes_on_the_results": {"notes": ["Through its 8 O, Sr shares faces with 4 Sr and 2 Bi, edges with 2 Ta, and corners with 4 Sr, 2 Bi and 2 Ta. Through its 6 O, Bi shares faces with 4 Sr, and corners with 4 Sr, 2 Bi (Bi–O–Bi 180°) and 4 Ta. Through its 5 O, Ta shares edges with 4 Sr, and corners with 4 Sr and 4 Bi.", "No moments survive from a start with parallel spins.", "The band gap is indirect, from A to a point near k = (0.14, 0, 0). The least direct gap lies at Z. Here k is in the reciprocal axes of the conventional cell.", "Without spin–orbit coupling, a wide gap in r²SCAN of an oxide of Bi is typically within about 10% of the measured edge of absorption."]}, "run_times": {"relaxation_and_ground_state": ["The learned potential PET-MAD, first guess at the structure, which DFT may not use (10 atoms): 9 s on 4 vCPUs (AMD EPYC).", "r²SCAN single point, 3 runs (10 atoms): from 8 s (48 k-points) to 17 s (54 k-points, spin-polarised) on 4 vCPUs (Intel Xeon), summing to 41 s.", "r²SCAN relaxation (10 atoms, 54 k-points, 5 steps): 14 s on 4 vCPUs (Intel Xeon).", "r²SCAN single point with band energies, 3 runs (10 atoms, 54 k-points): from 9 s (bands at 7 k-points) to 18 s (bands at 60 k-points) on 4 vCPUs (Intel Xeon), summing to 37 s.", "r²SCAN+SOC single point with band energies (10 atoms, 48 k-points, bands at 13 k-points): 25 s on 4 vCPUs (Intel Xeon).", "r²SCAN+SOC single point with band energies (10 atoms, 48 k-points, with a search for the band edges over many further k-points): 9 s on 16 vCPUs (Intel Xeon).", "Together these used 11 vCPU-minutes."]}}